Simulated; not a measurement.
{"formula": "La2Si2O7", "space_group": "P2_1/c", "property": "refractive index and optical absorption", "method": {"name": "r²SCAN by independent particles, moved to HSE06's gap, without excitons, local fields, phonons or spin–orbit coupling", "program": "dft", "known_error": "In our tests on 54 crystals with direct gaps over 1.2 eV, it missed the refractive index measured below the gap by 3% on average, while Abbe numbers were about a quarter too high, and absorption near the edge was often only half the measured."}, "notes": ["r²SCAN misplaces the f levels of La, so the transitions from or to them are unreliable.", "The onsets share the error of HSE06's gap. In our tests on 19 crystals other than halides to which it gave over 6 eV, HSE06 missed the measured gap, mostly an edge of absorption, by 0.65 eV on average, and was usually too narrow.", "The remaining notes are on the crystal's structure and ground state.", "The gap in r²SCAN is typically 20 to 30% too narrow, by our tests."], "caution": "The crystal's structure or ground state is in some doubt; see the notes after the results.", "structure": {"cell": {"a": 5.444, "b": 8.795, "c": 14.23, "beta": 112.08}, "sites": [["La", "4e", 0.0202, 0.1889, 0.2673], ["La", "4e", 0.346, 0.1097, 0.5891], ["Si", "4e", 0.2944, 0.743, 0.028], ["Si", "4e", 0.4114, 0.5095, 0.6796], ["O", "4e", 0.0754, 0.6529, 0.0599], ["O", "4e", 0.2276, 0.7339, 0.9077], ["O", "4e", 0.2462, 0.5856, 0.7417], ["O", "4e", 0.2738, 0.0351, 0.7538], ["O", "4e", 0.3346, 0.1683, 0.1735], ["O", "4e", 0.3314, 0.5821, 0.5669], ["O", "4e", 0.4294, 0.1445, 0.4209]], "relaxed_in": "r²SCAN", "starting_structure": "a calculated one from the Materials Project"}, "values": {"refractive_index_at_long_wavelengths": 1.74, "electronic_permittivity": 3.04, "refractive_index_at_589_nm": 1.76, "birefringence_at_long_wavelengths": 0.005, "birefringence_at_589_nm": 0.005, "abbe_number": 59, "onset_of_direct_absorption_at_1_per_μm_eV": 7.04, "onset_above_band_gap_eV": 0.1, "onset_of_direct_absorption_at_10_per_μm_eV": 7.19, "direct_absorption_at_589_nm_per_μm": 0, "efficiency_of_an_ideal_solar_cell_0.5_μm_thick_by_direct_absorption_percent": 0.0}, "measured": ["Measured on La2Si2O7 (phase not stated): refractive index 1.752 (at 589 nm, least principal value).", "Measured on La2Si2O7 (phase not stated): refractive index 1.762 (at 589 nm, greatest principal value)."], "ground_state": {"method": "r²SCAN", "program": "dft", "energy_above_hull_meV_per_atom": 5, "magnetic_order": "none"}, "notes_on_the_results": {"notes": ["Every transition is moved up by 1.40 eV, which makes the least direct gap 6.94 eV, as in HSE06. That is also its band gap.", "The transition across r²SCAN's least direct gap, at Γ, is forbidden or nearly so: its Kane energy 2|p|²/m is under 0.01 eV. The first transition at that point whose mean Kane energy is 1 eV or more lies 0.76 eV higher.", "The polarisations' onsets lie close together: their spread, from where one reaches 1 per μm to where all do, is 0.04 eV.", "Up to 14 eV, the mean ε₂, smoothed, has a peak of 4.9 at 10.4 eV.", "The remaining notes are on the crystal's structure and ground state.", "The crystal lies 5 meV per atom above another structure of this formula, in space group P4_1."]}, "run_times": {"this_property": ["HSE06 single point with band energies (44 atoms, 18 k-points, bands at 2 k-points): 6.9 min on 32 vCPUs (AMD EPYC).", "r²SCAN single point with independent-particle optics, 2 runs (44 atoms, 30 k-points): 17 s (1 k-point for the optics, 187 empty bands) and 17 min (239 empty bands) on 16 vCPUs (AMD EPYC).", "Together these used 8.3 vCPU-hours."]}}